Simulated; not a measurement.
{"formula": "GdHBrF", "space_group": "R-3m", "property": "orbital make-up of the electronic states", "method": {"name": "r²SCAN+rVV10, with Löwdin's projections of the states", "program": "our DFT code", "known_error": "In our tests on 61 crystals, our DFT code and VASP agreed within 0.05 eV on a centre and 1 point on a share nine times in ten, but another choice of orbitals often changes a share by 10 to 60% of itself, and typically moves a centre by 0.1 eV, or by 0.3 for an early metal's d and 0.7 for a metal's p."}, "notes": ["Our DFT code projects the states on free atoms' orbitals, made orthogonal by Löwdin's method, and our own script averages over energy, so counts and shares are approximate.", "A shell's centre is the mean energy of the middle 80% of its filled states, over all its element's atoms, and its marks are the means around their 10% and 90% points. Its count includes its share of the bonds, so a formally empty shell has one too.", "What a shell has below the lowest energy that is counted, as in the 2s bands of N, O and F, is left out, so its count can be short.", "r²SCAN puts Gd's filled 4f states about 3 eV too high, and its empty ones too low.", "Energies are from the valence-band top, and states are counted down to −12 eV. A shell may have gaps between its marks, so its centre is a mean and needn't be a level. Weight in a distant band can pull a mark far out, and the centre too.", "The shares of the highest filled and the lowest empty state are means over any states that are degenerate with them. Those within 0.3 eV can differ, since a flatter band nearby can outweigh that state.", "The rest of the states lies in shells that aren't named, such as most elements' outer s, or in no orbital, as between the atoms. Most metals' empty p shells aren't projected on, so their neighbours' counts and shares take in part of that weight.", "The d shell of Gd is wide enough to take in part of the neighbours' states, so its weight in the filled states can be too high.", "These states are calculated without spin–orbit coupling, which would split Br 4p and Gd 4f.", "The remaining notes are on the crystal's structure and ground state.", "The gap of a halide in r²SCAN+rVV10 is typically 25 to 35% too narrow, by our tests.", "r²SCAN+rVV10 can choose the wrong magnetic order, or give one to a crystal that really has none."], "values": {"filled_shells": {"Gd 5d": {"electrons_per_atom": 1.4, "centre_eV": -2.51, "lower_mark_eV": -5.7, "upper_mark_eV": -0.7}, "Gd 4f": {"electrons_per_atom": 7.1, "centre_eV": -3.48, "lower_mark_eV": -3.6, "upper_mark_eV": -3.4}, "H 1s": {"electrons_per_atom": 1.2, "centre_eV": -1.57, "lower_mark_eV": -4.1, "upper_mark_eV": -0.5}, "Br 4p": {"electrons_per_atom": 5.3, "centre_eV": -1.5, "lower_mark_eV": -2.7, "upper_mark_eV": -0.6}, "F 2p": {"electrons_per_atom": 5.5, "centre_eV": -5.03, "lower_mark_eV": -5.9, "upper_mark_eV": -3.4}}, "shares_within_0.3_eV_of_the_valence_band_top_percent": {"Br 4p": 63, "H 1s": 21, "Gd 5d": 8, "Gd 4f": 4, "F 2p": 1, "the rest": 2}, "shares_within_0.3_eV_of_the_conduction_band_bottom_percent": {"Gd 4f": 97, "Gd 5d": 1, "the rest": 1}, "shares_of_the_highest_filled_state_percent": {"Br 4p": 67, "H 1s": 22, "Gd 4f": 5, "Gd 5d": 4, "the rest": 2}, "shares_of_the_lowest_empty_state_percent": {"Gd 4f": 93, "Gd 5d": 4, "the rest": 2}}, "structure": {"cell": {"a": 3.838, "c": 31.765}, "sites": [["Gd", "6c", 0, 0, 0.1119], ["H", "6c", 0, 0, 0.4469], ["Br", "6c", 0, 0, 0.2834], ["F", "6c", 0, 0, 0.1865]], "relaxed_in": "r²SCAN+rVV10", "starting_structure": "a calculated one, made by putting other elements into a structure from the Materials Project or the Crystallography Open Database and relaxing it with the learned potential PET-OMat"}, "ground_state": {"method": "r²SCAN+rVV10", "program": "our DFT code", "energy_above_hull_meV_per_atom": 38, "magnetic_order": "antiferromagnetic"}, "run_times": {"this_property": ["Our DFT code, r²SCAN+rVV10 single point with density of states (32 atoms, 4×4×4 k-mesh, 576-point k-mesh for the density of states, spin-polarised): 6.0 min on 16 vCPUs (Intel Xeon)."]}}